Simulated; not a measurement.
{"material": "amorphous B₄₁Zn₃₀Si₂₉ oxide", "family": "silicate glasses and oxynitrides", "design": {"base": "B", "second": "Zn", "second_percent": 30, "third": "Si", "third_percent": 29, "fourth": null, "fourth_percent": 0, "nitrogen": 0}, "nominal_atomic_percent": {"B": 16.43, "O": 59.92, "Si": 11.62, "Zn": 12.02}, "method": "One cell of this glass, which learned potentials quenched from the melt and DFT then relaxed. One cell's values scatter about the glass's. Springs kept the hot anions from pairing. So fast a quench leaves more disorder than a real glass has, and the composition may really crystallise or unmix. VASP then calculated the cells in r²SCAN+rVV10 at one k-point, without spin. A cell counts as relaxed if no force is over 0.15 eV/Å. A learned potential proposes how the ions follow a strain or a field, and directions in which it slides are pinned. That can leave one cell's modulus a fifth too high. The moduli are Voigt's averages, an upper bound. Neighbours are counted within 1.32 times the cation's usual distance to its three nearest anions, and their means are over the cations. The mean bond length averages each kind of bond's median. The formation energy is from the elements' crystals and molecules, whose runs had their own cutoff and k-meshes, with no correction. The electrons' responses are plain r²SCAN's. The spectrum is of independent electrons on a finer mesh, with the empty bands raised by HSE06's shift. Tauc's line is fitted where α is 30,000 to 200,000 per cm, and no gap is given where it ends well below the cells' lowest transitions. The index is at 633 nm, from ε∞ in a finite field, with that spectrum's dispersion.", "check_against_measurements": {"summary": "Against measurements on dense films and bulk glasses of oxides and oxynitrides, this method's mean error, and its root-mean-square error in a change, were: density 1% low and 5% (45 cases); Young's modulus 18% low and 21% (29 cases); index 1% high and 3% (34 cases); dielectric constant κ 3% low and 37% (76 cases); Tauc gap 13% low and 23% (31 cases, and 1 with no value). Over amorphous materials of all sorts, they were 1% high and 2% for 50 bond lengths, and 1% high and 13% for 53 coordination numbers. No formation energy or thermal conductivity was compared.", "properties": {"density": {"bar": "met", "least_change_taken_as_resolved": "12%"}, "Young's modulus": {"bar": "missed, with an error in a change of 21% (23% among films), against a bar of 11% and 64% for predicting no change", "least_change_taken_as_resolved": "26%"}, "refractive index": {"bar": "missed, with an error in a change of 4.1% among films, against a bar of 3.5% and 19% for predicting no change", "least_change_taken_as_resolved": "7%"}, "dielectric constant κ": {"bar": "missed, with an error in a change of 37% (45% among films), against a bar of 15% and 90% for predicting no change", "least_change_taken_as_resolved": "57%"}, "Tauc gap": {"bar": "missed, with an error in a change of 23%, against a bar of 9% and 39% for predicting no change", "least_change_taken_as_resolved": "26%"}, "mean bond length": {"bar": "missed, with an error in a change of 2.7% among films, against a bar of 2% and 22% for predicting no change", "least_change_taken_as_resolved": "4%"}, "mean coordination number": {"bar": "missed, with an error in a change of 13% (15% among films), against a bar of 10% and 69% for predicting no change", "least_change_taken_as_resolved": "17%"}}}, "atoms_in_the_cell": {"B": 16, "O": 58, "Si": 11, "Zn": 12}, "density_g_per_cm3": 3.121, "youngs_modulus_gpa": 56.36, "mean_coordination": 3.795, "mean_bond_length_angstrom": 1.676, "formation_energy_ev_per_atom": -2.415, "static_dielectric_constant": 7.393, "refractive_index": 1.619, "tauc_gap_ev": 5.083, "bulk_modulus_gpa": 49.385, "shear_modulus_gpa": 21.515, "electronic_dielectric_constant": 2.582, "hse06_gap_between_levels_at_gamma_ev": 4.81, "failures": [], "structure_from_the_learned_potential": {"cubic_cell_side_angstrom": 10.634, "positions_angstrom": {"B": [[5.355, 7.575, 7.919], [9.256, 1.587, 0.697], [1.462, 9.384, 9.328], [3.883, 3.695, 2.952], [0.307, 7.286, 1.233], [10.457, 5.974, 9.854], [2.993, 0.149, 10.529], [6.654, 9.089, 9.403], [1.704, 4.823, 8.399], [5.802, 8.596, 4.305], [4.389, 1.433, 2.653], [9.097, 5.321, 8.181], [9.217, 3.807, 10.132], [6.37, 6.283, 4.219], [5.227, 0.525, 9.659], [8.199, 10.367, 4.393]], "O": [[2.951, 5.262, 8.776], [5.495, 4.674, 9.649], [8.448, 0.397, 5.567], [7.933, 4.166, 0.002], [3.343, 4.762, 2.386], [4.793, 3.642, 3.99], [9.037, 5.738, 6.91], [5.569, 1.513, 2.008], [0.229, 3.355, 3.006], [7.519, 0.377, 3.388], [0.298, 7.111, 10.488], [0.39, 10.521, 5.608], [4.536, 8.521, 7.464], [5.435, 9.632, 5.115], [9.138, 3.96, 8.561], [4.025, 0.539, 3.567], [9.088, 6.273, 9.203], [1.449, 6.405, 1.796], [0.572, 5.444, 4.478], [2.87, 6.734, 3.99], [5.11, 6.228, 7.619], [0.71, 8.183, 4.309], [4.446, 3.634, 7.379], [6.28, 7.444, 4.909], [4.0, 7.199, 1.586], [1.594, 6.874, 6.377], [4.134, 1.125, 6.173], [6.569, 7.356, 0.727], [1.104, 10.619, 3.116], [6.772, 2.923, 5.851], [7.928, 1.665, 1.087], [10.286, 4.724, 10.614], [2.749, 9.653, 5.124], [1.259, 8.628, 8.254], [9.431, 9.029, 7.193], [2.738, 9.787, 9.634], [3.456, 2.468, 2.416], [6.46, 7.868, 8.716], [9.771, 6.688, 1.929], [5.668, 8.675, 2.947], [4.087, 0.941, 10.353], [0.4, 8.696, 1.671], [7.251, 3.028, 3.254], [9.696, 2.449, 10.394], [10.046, 0.65, 1.318], [10.018, 3.309, 5.634], [5.509, 9.855, 9.651], [6.89, 5.146, 4.817], [0.625, 5.665, 8.627], [5.981, 1.516, 9.019], [1.516, 3.602, 7.772], [0.423, 9.897, 10.097], [1.908, 2.998, 4.85], [9.855, 0.881, 7.754], [8.604, 9.105, 4.252], [2.124, 0.369, 0.943], [5.941, 6.105, 2.95], [7.816, 9.536, 9.843]], "Si": [[9.67, 10.483, 6.513], [2.923, 6.335, 2.398], [4.115, 10.567, 5.086], [7.127, 1.601, 2.475], [5.59, 7.373, 1.939], [4.518, 4.922, 8.379], [1.23, 9.745, 4.489], [0.503, 3.796, 4.582], [1.457, 6.779, 4.797], [6.351, 3.626, 4.458], [0.653, 10.229, 1.173]], "Zn": [[10.492, 7.381, 7.401], [5.612, 2.035, 7.158], [7.193, 6.005, 10.227], [9.408, 9.834, 9.038], [9.367, 8.038, 3.063], [10.423, 2.689, 7.603], [8.362, 4.199, 6.027], [2.809, 8.054, 7.29], [6.525, 3.071, 9.995], [10.53, 4.887, 1.899], [1.586, 1.862, 3.056], [2.903, 2.863, 6.502]]}}, "structure_relaxed_by_dft": {"cubic_cell_side_angstrom": 10.529, "positions_angstrom": {"B": [[5.345, 7.612, 7.865], [9.151, 1.533, 0.654], [1.511, 9.336, 9.215], [3.827, 3.653, 2.843], [0.264, 7.195, 1.2], [10.362, 5.921, 9.708], [2.991, 0.231, 10.433], [6.632, 9.016, 9.479], [1.714, 4.776, 8.294], [5.73, 8.567, 4.27], [4.294, 1.37, 2.632], [8.947, 5.261, 8.06], [9.156, 3.76, 10.025], [6.24, 6.238, 4.186], [5.221, 0.57, 9.623], [8.101, 10.233, 4.404]], "O": [[2.945, 5.216, 8.709], [5.528, 4.688, 9.525], [8.273, 0.318, 5.623], [7.915, 4.148, 0.08], [3.33, 4.722, 2.239], [4.676, 3.596, 3.931], [8.87, 5.654, 6.789], [5.494, 1.303, 2.038], [0.187, 3.268, 2.952], [7.586, 0.414, 3.358], [0.282, 7.072, 10.34], [0.323, 10.398, 5.563], [4.57, 8.598, 7.407], [5.407, 9.639, 5.059], [9.006, 3.899, 8.461], [3.815, 0.591, 3.605], [8.975, 6.211, 9.085], [1.388, 6.321, 1.757], [0.566, 5.346, 4.443], [2.864, 6.654, 3.898], [5.044, 6.281, 7.536], [0.676, 8.054, 4.298], [4.473, 3.671, 7.253], [6.151, 7.399, 4.882], [3.922, 7.201, 1.486], [1.697, 6.763, 6.31], [4.048, 1.126, 6.203], [6.544, 7.35, 0.74], [1.073, 10.461, 3.084], [6.697, 2.82, 5.711], [7.802, 1.605, 0.993], [10.257, 4.66, 10.452], [2.698, 9.516, 5.145], [1.312, 8.608, 8.119], [9.329, 8.848, 7.174], [2.772, 9.781, 9.513], [3.429, 2.432, 2.282], [6.44, 7.849, 8.694], [9.596, 6.586, 1.857], [5.572, 8.656, 2.914], [4.064, 1.051, 10.249], [0.346, 8.583, 1.685], [7.108, 3.021, 3.111], [9.628, 2.4, 10.268], [9.929, 0.624, 1.317], [9.926, 3.193, 5.592], [5.498, 9.797, 9.746], [6.767, 5.093, 4.757], [0.619, 5.632, 8.468], [6.003, 1.507, 8.939], [1.525, 3.542, 7.699], [0.474, 9.783, 10.028], [1.918, 2.935, 4.757], [9.757, 0.81, 7.767], [8.456, 8.95, 4.254], [2.129, 0.385, 0.974], [5.809, 6.085, 2.908], [7.8, 9.435, 9.946]], "Si": [[9.534, 10.326, 6.525], [2.885, 6.278, 2.3], [4.034, 10.486, 5.098], [7.053, 1.546, 2.412], [5.501, 7.364, 1.898], [4.515, 4.94, 8.28], [1.182, 9.61, 4.474], [0.493, 3.699, 4.525], [1.47, 6.668, 4.738], [6.239, 3.581, 4.358], [0.657, 10.115, 1.214]], "Zn": [[10.479, 7.28, 7.311], [5.59, 2.014, 7.105], [7.161, 5.989, 10.134], [9.352, 9.55, 9.034], [9.173, 7.965, 2.962], [10.33, 2.607, 7.574], [8.258, 4.071, 5.942], [2.858, 8.079, 7.11], [6.524, 3.063, 9.923], [10.36, 4.793, 1.861], [1.589, 1.812, 2.965], [2.917, 2.851, 6.415]]}}, "run_times": ["melt and quench on the learned potential PET-MAD-S 1.6 (with VASP's single points, to correct its pressure), 6 runs (97 to 100 atoms): 10,040 to 10,697 s each on 4 vCPUs (AMD EPYC).", "r²SCAN+rVV10 relaxation in VASP, 6 runs (97 to 100 atoms): 434 to 1,810 s each on 16 vCPUs (AMD EPYC, Intel Xeon).", "r²SCAN response to a field in VASP, 4 runs (97 to 100 atoms): 1,253 to 1,657 s each on 16 vCPUs (AMD EPYC).", "r²SCAN response to a field in VASP (again, by damped steps, as the Born charges had missed their sum rule) (100 atoms): 1,908 s on 16 vCPUs (AMD EPYC).", "r²SCAN+rVV10 force constants in VASP, 4 runs (97 to 100 atoms): 916 to 1,217 s each on 16 vCPUs (AMD EPYC, Intel Xeon).", "r²SCAN+rVV10 elastic constants in VASP, 6 runs (97 to 100 atoms): 1,823 to 2,943 s each on 16 vCPUs (AMD EPYC).", "HSE06 levels in VASP, 4 runs (97 to 100 atoms): 165 to 294 s each on 16 vCPUs (AMD EPYC).", "r²SCAN optical spectrum in VASP, 4 runs (97 to 100 atoms): 730 to 1,211 s each on 16 vCPUs (AMD EPYC)."]}